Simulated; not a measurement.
{"formula": "PuNH", "space_group": "F-43m", "property": "magnetic ordering temperature, exchange couplings and magnons", "method": {"name": "r²SCAN linear response, with a classical Monte Carlo", "program": "The DFT code and UppASD 6.0.2", "known_error": "Our tests had too few crystals with such spins to give its error."}, "notes": ["These values belong to the calculated collinear order, which may well not be the real one, and another order would have others.", "The spins are turned slightly, with all the electrons free to relax, and the energy is mapped on E = −Σ J e·e over pairs of unit vectors, so a positive J favours parallel spins.", "The response is on a k-mesh of 845 points, with 132 empty bands and a smearing of 0.1 eV.", "The Curie–Weiss temperature is much rougher than an ordering temperature, and can have the wrong sign where couplings compete.", "With the same couplings, quantum spins S would have mean-field and Curie–Weiss temperatures (S + 1)/S times as large as these classical ones.", "The remaining notes are on the crystal's structure and ground state.", "A partly filled 5f shell has several states in r²SCAN, and a calculation can end in one that is up to 0.1 eV per atom above the lowest, with another gap and another ranking of the magnetic orders. In our tests, r²SCAN's volumes for metals with moments on plutonium ran from 6% too small to 10% too large.", "The ground state's moments on plutonium are the spins alone, without the orbital moments that spin–orbit coupling brings. The real moments on plutonium, and their order, may be quite different, and in many such metals they vanish.", "r²SCAN puts the filled 5f levels of plutonium too high and the empty ones too low, so the real gap may be much wider than r²SCAN's. Spin–orbit coupling, which is left out, splits the 5f bands of plutonium, and may change the band gap markedly.", "r²SCAN can choose the wrong magnetic order, or give one to a crystal that really has none."], "caution": "Some of these results are doubtful; see the notes after them.", "values": {"curie_temperature_K": null}, "structure": {"cell": {"a": 5.327}, "sites": [["Pu", "4a", 0, 0, 0], ["N", "4c", 0.25, 0.25, 0.25], ["H", "4d", 0.75, 0.75, 0.75]], "relaxed_in": "r²SCAN", "starting_structure": "a calculated one from the Alexandria database"}, "ground_state": {"method": "r²SCAN", "program": "dft", "energy_above_hull_meV_per_atom": 0, "magnetic_order": "ferromagnetic", "kind_of_order_is_decided_in_this_method": false}, "notes_on_the_results": {"notes": ["Because of the f moments of Pu, none of the figures below is given as a value.", "In this calculation it is an insulator, with a gap of 0.12 eV. That is judged on a k-mesh, between whose points so narrow a gap may close. Its spins are Pu 4.00 μB, with what they induce around them. The moment on N (0.19 μB) counts as induced, and not as a spin. Spin–orbit coupling is left out, and the functional describes the f moments of Pu badly, so what follows may be far from the truth.", "The chief couplings in meV, each with the first atom's number of such neighbours: Pu–Pu +17.3 (4 at 3.77 Å), +12.7 (2 at 3.77 Å), +5.3 (6 at 3.77 Å), +0.5 (6 at 5.33 Å), +0.36 (4 at 6.52 Å), +0.25 (8 at 6.52 Å), +0.07 (12 at 6.52 Å).", "All of one atom's couplings add up to: Pu +135 meV. The model fades them out between 7 and 14 Å, and each sum is of the faded ones, though the chief couplings are given whole. Pairs that the crystal's symmetry relates have different couplings in this order, which no Heisenberg model on a rigid lattice would give. One cause may be that the order strains the cell, so that the pairs' lengths differ from those listed by up to 0.02 Å. The couplings are therefore averaged for all but the magnons, and then add up to: Pu +135 meV.", "In the model this order is stable against every small turn, so no spiral, canting or other order lies lower.", "In a classical Monte Carlo (UppASD) it orders at 419 K, against 522 K in mean field. The Curie–Weiss temperature is +522 K for these classical spins.", "Magnons, by UppASD's linear spin-wave theory without anisotropy: their band is 90 meV wide, and the stiffness D of ħω = Dq² is 156 meV Å², the geometric mean of three principal values that run from 130 to 170. That is an exchange stiffness A of 6.6 pJ/m.", "The remaining notes are on the crystal's structure and ground state.", "The magnetic order is undecided, since an order that lay near or below parallel spins in rougher runs has no final run on this structure.", "The gap depends on the magnetic order: on the k-points of the final runs in r²SCAN, an order with opposed spins at +19.7 meV per Pu has a gap of about 0.7 eV, where the given order has none.", "A distortion to a lower symmetry shifts atoms by up to 0.01 Å, which is averaged out in the structure that is given."]}, "run_times": {"this_property": ["r²SCAN single point (12 atoms, 100 k-points, spin-polarised, light settings): 46 s on 4 vCPUs (Intel Xeon).", "r²SCAN single point with exchange couplings (12 atoms, 845 k-points, spin-polarised): 62 min on 16 vCPUs (Intel Xeon).", "UppASD, classical Heisenberg Monte Carlo temperature scan with the model's ground state and spin waves (4 spins and 640 couplings per cell, supercells of some thousands of spins): 19 s on 16 vCPUs (Intel Xeon).", "Together these used 17 vCPU-hours."]}}